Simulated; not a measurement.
{"formula": "CaMg2Pd4Sn", "space_group": "R-3m", "property": "relaxed structure and formation energy", "method": {"name": "r²SCAN", "program": "dft", "known_error": "On alloys and other crystals with few anions or none in our tests, it missed measured formation enthalpies by 0.05 eV per atom and volumes by 1.5% on average. Its competing phases and elements may have used any of our builds. Put on one zero, their energies agreed within 0.13 meV per atom in nine of ten, but about one magnetic run in fifty ended in another state."}, "notes": ["A learned potential took the relaxation's first steps, and DFT finished it. No distortion of lower symmetry was looked for, except any that an order of spins or orbitals brings, so the crystal may be unstable against one.", "The values with spin–orbit coupling rest on a further run, with no atom moved. All the others leave it out.", "The hull is built from a list of measured and predicted phases of these elements, in the same method. Most of those were relaxed by a learned potential and then loosely by DFT, which in a few left the potential's cell as it was.", "In our tests the cohesive energies of 22 transition metals missed by 0.4 eV per atom on average, and a compound carries its elements' errors in proportion.", "The states at the Fermi level are averaged over about 0.1 eV.", "A label such as Pd1 counts that element's sites, in the structure's order.", "Our list of phases has no other structure of this formula, so none was compared.", "r²SCAN puts grey tin, the reference for Sn, about 0.1 eV per atom too far below white tin, the metal (against the real difference in Mehl et al., arXiv:2010.07168). So a metal's formation energy can be about 0.1 eV too high for each Sn atom, as our fit to measured intermetallics also finds, with a wide scatter. That changes its energy above the hull only where elemental Sn is a competing phase."], "structure": {"cell": {"a": 4.64, "c": 22.69}, "sites": [["Ca", "3a", 0, 0, 0], ["Mg", "6c", 0, 0, 0.25], ["Pd", "6c", 0, 0, 0.1303], ["Pd", "6c", 0, 0, 0.3818], ["Sn", "3b", 0, 0, 0.5]], "relaxed_in": "r²SCAN", "before_relaxation": {"source": "a calculated one from the Alexandria database", "space_group": "R-3m", "cell": {"a": 4.677, "c": 22.835}, "sites": [["Ca", "3a", 0, 0, 0], ["Mg", "6c", 0, 0, 0.2505], ["Pd", "6c", 0, 0, 0.1303], ["Pd", "6c", 0, 0, 0.3813], ["Sn", "3b", 0, 0, 0.5]]}}, "values": {"formation_energy_eV_per_atom": -0.653, "energy_above_hull_meV_per_atom": 94, "cohesive_energy_eV_per_atom": 3.8, "band_gap_eV": 0.0, "states_at_fermi_level_per_eV_per_atom": 0.32, "unenhanced_sommerfeld_coefficient_mJ_per_K2_per_mol_of_atoms": 0.77, "density_g_per_cm3": 7.45, "volume_Å3_per_atom": 17.63, "magnetic_order": "none", "formation_energy_with_spin_orbit_eV_per_atom": -0.647, "band_gap_with_spin_orbit_eV": 0.0, "states_at_fermi_level_with_spin_orbit_per_eV_per_atom": 0.33, "dimensions_of_bonding": 3, "is_polar": false, "nearest_neighbours_Å": {"Pd–Sn": 2.68, "Mg–Pd": 2.72, "Ca–Pd": 2.9}, "neighbours": {"Ca": "8 Pd (6 at 2.90 and 2 at 2.96 Å) and 6 Mg at 3.28 Å", "Mg": "8 Pd at 2.72 to 2.99 Å, 3 Sn at 3.28 Å and 3 Ca at 3.28 Å", "Pd1": "4 Mg (1 at 2.72 and 3 at 2.88 Å), 3 Sn at 2.80 Å, 1 Ca at 2.96 Å and 6 Pd (3 at 3.15 and 3 at 3.26 Å)", "Pd2": "1 Sn at 2.68 Å, 4 Mg (3 at 2.79 and 1 at 2.99 Å), 3 Ca at 2.90 Å and 3 Pd at 3.26 Å", "Sn": "8 Pd (2 at 2.68 and 6 at 2.80 Å) [cube]"}, "lowest_mixture_of_other_formulas": [{"formula": "MgPd", "space_group": "Pm-3m", "share_of_atoms": 0.375, "formation_energy_eV_per_atom": -0.717, "structure_is_from": "the Materials Project"}, {"formula": "Mg2Pd5Sn", "space_group": "Pbam", "share_of_atoms": 0.25, "formation_energy_eV_per_atom": -0.673, "structure_is_from": "Alexandria"}, {"formula": "Ca2Pd3Sn", "space_group": "R-3m", "share_of_atoms": 0.188, "formation_energy_eV_per_atom": -0.806, "structure_is_by_analogy": true}, {"formula": "CaPdSn", "space_group": "Pnma", "share_of_atoms": 0.188, "formation_energy_eV_per_atom": -0.843, "structure_is_from": "the Materials Project"}], "energy_above_that_mixture_meV_per_atom": 94}, "notes_on_the_results": {"notes": ["The formation energy is relative to fcc Ca, hcp Mg, fcc Pd (ferromagnetic in r²SCAN, unlike the real metal; the moments lower that metal by about 10 meV per Pd atom) and grey Sn.", "No lower state came from starting with parallel spins."]}, "run_times": {"relaxation_and_ground_state": ["The learned potential PET-MAD, first guess at the structure, which DFT may not use (8 atoms): 17 s on 4 vCPUs (AMD EPYC).", "r²SCAN single point, 5 runs (8 atoms): from 6 s (256 k-points, light settings) to 20 s (256 k-points, spin-polarised, light settings) on 4 vCPUs, summing to 63 s.", "r²SCAN relaxation (8 atoms, 256 k-points, 4 steps): 19 s on 4 vCPUs (Intel Xeon).", "r²SCAN single point with band energies (8 atoms, 392 k-points, bands at 154 k-points): 8 s on 16 vCPUs (AMD EPYC).", "r²SCAN single point with density of states (8 atoms, 196 k-points, 1,568-point k-mesh for the density of states): 16 s on 4 vCPUs (AMD EPYC).", "r²SCAN+SOC single point with density of states (8 atoms, 196 k-points, 1,568-point k-mesh for the density of states): 22 s on 16 vCPUs (AMD EPYC).", "Together these used 16 vCPU-minutes."]}}